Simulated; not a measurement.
{"formula": "VW3Mo4", "space_group": "Pmmm", "property": "electric field gradients and quadrupole couplings", "method": {"name": "r²SCAN", "program": "dft", "known_error": "In our tests on 74 crystals, 83 quadrupole couplings of various elements lay typically 10% from the measured ones, and within 25% four times in five, though small ones can be far off."}, "notes": ["The gradients are for atoms at rest. Vzz is the tensor's principal value of largest size. A coupling is the size of eQVzz/h, for the isotope's tabulated quadrupole moment Q (Stone, IAEA, INDC(NDS)-0833, 2021). A site's number counts its element's sites in the structure's order.", "Spin–orbit coupling is left out, which can move the gradients at and beside W. In our tests it moved some heavy elements' by next to nothing, and Bi's in Bi₂Se₃ by over half.", "We haven't compared a gradient at W1 with measurement, so the known error doesn't cover it."], "caution": "Some of these results are doubtful; see the notes after them.", "values": {"sites": {"V": {"Vzz_1e21_V_per_m2": -0.15, "asymmetry": 0.35, "Vzz_axis": "along b", "isotope": "51V", "quadrupole_coupling_size_MHz": 0.187, "highest_NQR_line_MHz": 0.04}, "W1": {"Vzz_1e21_V_per_m2": 0.84, "asymmetry": 0.2}, "W2": {"Vzz_1e21_V_per_m2": null}, "Mo1": {"Vzz_1e21_V_per_m2": -1.94, "asymmetry": 0.48, "isotope": "95Mo", "quadrupole_coupling_size_MHz": 1.03, "highest_NQR_line_MHz": 0.296}, "Mo2": {"Vzz_1e21_V_per_m2": null}, "Mo3": {"Vzz_1e21_V_per_m2": -1.09, "asymmetry": 0.88, "isotope": "95Mo", "quadrupole_coupling_size_MHz": 0.577, "highest_NQR_line_MHz": 0.156}}}, "structure": {"cell": {"a": 3.144, "b": 4.44, "c": 8.854}, "sites": [["V", "1a", 0, 0, 0], ["W", "1c", 0, 0, 0.5], ["W", "2r", 0, 0.5, 0.247], ["Mo", "1f", 0.5, 0.5, 0], ["Mo", "1h", 0.5, 0.5, 0.5], ["Mo", "2s", 0.5, 0, 0.2468]], "relaxed_in": "r²SCAN", "starting_structure": "a calculated one from the Alexandria database"}, "ground_state": {"method": "r²SCAN", "program": "dft", "energy_above_hull_meV_per_atom": 6, "magnetic_order": "none"}, "notes_on_the_results": {"notes": ["In 10²¹ V/m², Vzz comes out as +0.36 (asymmetry 0.98) at W2 and +0.08 (asymmetry 0.08) at Mo2. That isn't given as a value, since it changes much with the k-points.", "At V, a coarser mesh of k-points changes the gradient by 11%.", "By Löwdin's projections, V's d orbitals hold 3.84 electrons, and dxy + dx²−y² − (dxz + dyz)/2 − dz² is 0.00, with z along the axis of Vzz. These counts move charge from anions to cations, so they compare only between sites with like neighbours, and to about 0.03 electron. A positive imbalance makes Vzz more positive, but uneven p orbitals, which aren't counted, often outweigh it.", "At W1, Mo1 and Mo3, a coarser mesh of k-points may change the gradient by up to a quarter, or by 0.04 × 10²¹ V/m² where it is small.", "Where the asymmetry is near 1, Vzz's sign and axis say little."]}, "run_times": {"this_property": ["r²SCAN single point with electric field gradients, 2 runs (8 atoms): 13 s (1,400 k-points) and 26 s (3,192 k-points) on 16 vCPUs (AMD EPYC).", "r²SCAN single point (8 atoms, 704 k-points): 27 s on 4 vCPUs (AMD EPYC).", "Together these used 12 vCPU-minutes."]}}